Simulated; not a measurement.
{"formula": "Mo2CrRh9", "space_group": "P4/mmm", "property": "magnetic ground state among collinear orders", "method": {"name": "r²SCAN", "program": "dft", "known_error": "On metals of V to Ni other than oxides and halides in our tests, it told rightly whether a magnet has a net moment or is an antiferromagnet in 82 of 96, made strong magnets' net moments 14% too large on average, and gave moments to 13 of 22 that have no magnetic order. Its competing phases and elements may have used any of our builds. Put on one zero, their energies agreed within 0.13 meV per atom in nine of ten, but about one magnetic run in fifty ended in another state."}, "notes": ["The moments are spins alone, and a site's is that within a sphere whose radius is about 0.4 of its atom's shortest bond.", "A label such as Rh1 counts that element's sites, in the structure's order.", "The polarisation is averaged over about 0.1 eV.", "Moments that are too large can reverse the polarisation's sign, as they do in iron.", "r²SCAN puts the magnetic metals Cr, Fe and Co too low in energy beside many of their compounds, so one that has been made can seem unstable, most of all where that element is among its competing phases.", "In our tests r²SCAN made most magnetic metals' net moments too large, a few by over half. A weak moment can be several times too large, and even a large one may not be real."], "caution": "Some of these results are doubtful; see the notes after them.", "structure": {"cell": {"a": 3.823, "c": 11.44}, "sites": [["Mo", "2g", 0, 0, 0.328], ["Cr", "1a", 0, 0, 0], ["Rh", "1c", 0.5, 0.5, 0], ["Rh", "2e", 0, 0.5, 0.5], ["Rh", "2h", 0.5, 0.5, 0.3344], ["Rh", "4i", 0, 0.5, 0.1692]], "relaxed_in": "r²SCAN", "starting_structure": "a calculated one from the Alexandria database"}, "values": {"magnetic_order": "ferromagnetic", "kind_of_order_is_decided_in_this_method": false, "net_moment_μB_per_formula_unit": 2.67, "magnetisation_T": 0.19, "site_moments_μB": {"Mo": 0.15, "Cr": 3.01, "Rh1": -0.21, "Rh3": -0.04, "Rh4": -0.13}, "spin_polarisation_at_fermi_level_percent": 29, "list_of_orders": [{"order": "parallel spins", "energy_meV_per_magnetic_atom": 0}, {"order": "spins opposed in none of the Cr–Cr pairs at 3.82 Å and all at 11.45 Å", "energy_meV_per_magnetic_atom": 10.3}, {"order": "spins opposed in all of the Cr–Cr pairs at 3.82 Å and half at 11.45 Å", "energy_meV_per_magnetic_atom": 22}, {"order": "spins opposed in all of the Cr–Cr pairs at 3.82 Å and all at 11.45 Å", "energy_meV_per_magnetic_atom": 23}]}, "ground_state": {"method": "r²SCAN", "program": "dft", "energy_above_hull_meV_per_atom": 23}, "notes_on_the_results": {"notes": ["By their coarse meshes of k-points, the list's energies can be several meV off.", "The magnetic order is undecided, since the lowest states are too close to rank with confidence. One of them has opposed spins and no net moment, and the values are for another.", "This is the lowest state found from seven collinear starts. The list's distances and energies, per Cr, are from rougher runs with fewer k-points, on the structure relaxed from parallel spins. With the two compared states relaxed and with the full k-points, the best other state lies 1.0 meV per Cr higher. The list leaves out further states, from +28 up."]}}